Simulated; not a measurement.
{"formula": "GdWB4", "space_group": "Pbam", "property": "Mössbauer parameters", "of": {"nucleus": "155Gd"}, "method": {"name": "r²SCAN", "program": "dft", "known_error": "In our tests its isomer shifts missed 17 measured ones by 0.02 mm/s on average, of a range of 0.7."}, "notes": ["The parameters are for atoms at rest. Velocities are for the γ ray of 86.5 keV. The coupling is eQVzz, for the ground level's tabulated quadrupole moment Q of +1270 mb (Stone, IAEA, INDC(NDS)-0833, 2021).", "The isomer shift is against a source in SmPd₃, from the density at the nucleus by a straight line that is fitted to the measured shifts of 17 sites. Thirteen of those sites are in closely related silicides, and none is in an oxide. In our tests on three metals, Vzz was 0.4 to 1.6 times the measured one.", "Spin–orbit coupling is left out, which can move the gradients at and beside Gd and W. In our tests it moved some heavy elements' by next to nothing, and Bi's in Bi₂Se₃ by over half.", "The gradients are those of the magnetic state, whose order, uneven filling of the orbitals or slight distortion can give a site a gradient or an asymmetry that the structure's symmetry forbids.", "The remaining notes are on the crystal's structure and ground state.", "In an intermetallic compound, boride, carbide or silicide of a transition metal, the gap in r²SCAN can be too wide as well as too narrow.", "r²SCAN can choose the wrong magnetic order, or give one to a crystal that really has none."], "caution": "The crystal's structure or ground state is in some doubt; see the notes after the results.", "values": {"sites": {"Gd": {"isomer_shift_mm_per_s": 0.53, "quadrupole_coupling_mm_per_s": -3.57, "Vzz_1e21_V_per_m2": -8.12, "asymmetry": 0.59, "Vzz_axis": "at 43° to its shortest bond (to B)"}}}, "structure": {"cell": {"a": 6.051, "b": 11.701, "c": 3.639}, "sites": [["Gd", "4g", 0.1267, 0.1497, 0], ["W", "4g", 0.1291, 0.4163, 0], ["B", "4h", 0.0244, 0.6923, 0.5], ["B", "4h", 0.1133, 0.5469, 0.5], ["B", "4h", 0.135, 0.9679, 0.5], ["B", "4h", 0.2153, 0.8143, 0.5]], "relaxed_in": "r²SCAN", "starting_structure": "a calculated one from the Open Quantum Materials Database"}, "ground_state": {"method": "r²SCAN", "program": "dft", "energy_above_hull_meV_per_atom": 0, "magnetic_order": "ferromagnetic", "kind_of_order_is_decided_in_this_method": false}, "notes_on_the_results": {"notes": ["No hyperfine field is given, since in our tests at Eu and Gd its contact part was 3 to 8 times the whole measured field.", "The remaining notes are on the crystal's structure and ground state.", "The magnetic order is undecided, since the lowest states are too close to rank with confidence.", "The gap depends on the order: in r²SCAN and on the same k-points, another state, with opposed spins and no net moment, has a gap that is 0.17 eV wider."]}, "run_times": {"this_property": ["r²SCAN single point with electric field gradients (24 atoms, 144 k-points, spin-polarised): 35 s on 16 vCPUs (AMD EPYC)."]}}